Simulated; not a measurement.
{"series": "Permittivity and gap: perovskite CaTiO₃ with 2 M for Ca and 1 Ca vacancy in 8 formula units, in the lowest arrangement found, stress-free", "what_changes": "M", "about": "These values are gathered from the members' own records, and the series may have further members that aren't given here. A pair of members is compared in the methods that have both. The methods disagree on it if two put it in opposite orders, each by more than any stated margin, and it's otherwise too close to tell if one is within that margin. Signs are counted likewise. A percentage is null where the mean size is within the margin. Agreement between methods doesn't show that they're right.", "quantities": [{"quantity": "1000 over the mean static permittivity", "methods_and_checks": ["DFT in VASP at 0 K, in small ordered cells, from structures that the learned potential PET-MAD proposed. Each functional has its own relaxations. A ferroelectric cell's permittivity is that of one frozen domain. So a dopant or strain that makes it more polar can lower it here, and yet raise it at room temperature, by bringing the Curie point nearer. No such permittivity has a check against measurements. Of the checks against measurements that bear on such cells, r²SCAN+rVV10 passed 2 and missed 3, as the members' records say. It missed the check of changes with doping and alloying. A doped cell is one arrangement in one shape of cell, either of which can decide the sign of a change. Undoped CaTiO₃'s permittivity in r²SCAN+rVV10 is about 290 to 590 along its axes, against a measured 170 at room temperature (quoted by Železný and others)."], "members": [{"member": "Bi", "note": "As the cell repeats, its added Bi atoms form endless rows of sites under 4 Å apart. By formal charges, its ions' shifts give a polarisation in µC/cm² of 18.1 in r²SCAN+rVV10, 18.2 in PBEsol and 13.1 in the LDA. Its own record lists a doubt.", "r²SCAN+rVV10": 5.8, "PBEsol": 5.0, "LDA": 7.4}, {"member": "Gd", "note": "As the cell repeats, its added Gd atoms form endless rows of sites under 4 Å apart. By formal charges, its ions' shifts give a polarisation in µC/cm² of 18.3 in r²SCAN+rVV10, 19.9 in PBEsol and 16.5 in the LDA. Its own record lists a doubt.", "r²SCAN+rVV10": 11.1, "PBEsol": 10.8, "LDA": 12.3}, {"member": "La", "note": "As the cell repeats, its added La atoms form endless rows of sites under 4 Å apart. By formal charges, its ions' shifts give a polarisation in µC/cm² of 25.6 in r²SCAN+rVV10, 27.8 in PBEsol and 25.3 in the LDA. Its own record lists a doubt.", "r²SCAN+rVV10": 9.5, "PBEsol": 8.7, "LDA": 10.9}, {"member": "Nd", "note": "As the cell repeats, its added Nd atoms form endless rows of sites under 4 Å apart. By formal charges, its ions' shifts give a polarisation in µC/cm² of 26 in r²SCAN+rVV10, 28.3 in PBEsol and 25.8 in the LDA. Its own record lists a doubt.", "r²SCAN+rVV10": 9.3, "PBEsol": 8.4, "LDA": 10.3}, {"member": "Y", "note": "As the cell repeats, its added Y atoms form endless rows of sites under 4 Å apart. By formal charges, its ions' shifts give a polarisation in µC/cm² of 19.3 in r²SCAN+rVV10, 20.1 in PBEsol and 17.2 in the LDA. Its own record lists a doubt.", "r²SCAN+rVV10": 9.7, "PBEsol": 8.7, "LDA": 12.1}], "agreement": {"margin": 0.4, "all methods": {"on_each_member's_sign": {"agree": 5, "disagree": 0}, "on_each_pair's_order": {"agree": 6, "disagree": 0, "too_close_to_tell": 4}}, "PBEsol against r²SCAN+rVV10": {"on_each_member's_sign": {"agree": 5, "disagree": 0}, "on_each_pair's_order": {"agree": 7, "disagree": 0, "too_close_to_tell": 3}, "mean_difference": -0.76, "mean_absolute_difference_as_percent_of_the_mean_size": 8.4, "mean_absolute_difference_in_changes_between_members_as_percent_of_their_mean_size": 13.6}, "LDA against r²SCAN+rVV10": {"on_each_member's_sign": {"agree": 5, "disagree": 0}, "on_each_pair's_order": {"agree": 6, "disagree": 0, "too_close_to_tell": 4}, "mean_difference": 1.52, "mean_absolute_difference_as_percent_of_the_mean_size": 16.7, "mean_absolute_difference_in_changes_between_members_as_percent_of_their_mean_size": 29.1}}}, {"quantity": "the permittivity between fields of ±1 MV/cm along the most polarisable axis", "methods_and_checks": ["DFT in VASP at 0 K, in small ordered cells, from structures that the learned potential PET-MAD proposed. Each functional has its own relaxations. Of the checks against measurements that bear on such cells, r²SCAN+rVV10 passed none and missed 1, as the members' records say. A doped cell is one arrangement in one shape of cell, either of which can decide the sign of a change."], "members": [{"member": "Bi", "note": "As the cell repeats, its added Bi atoms form endless rows of sites under 4 Å apart. Its own record lists a doubt.", "r²SCAN+rVV10": 143.0, "PBEsol": 154.0, "LDA": 121.0}, {"member": "Gd", "note": "As the cell repeats, its added Gd atoms form endless rows of sites under 4 Å apart. Its own record lists a doubt.", "r²SCAN+rVV10": 97.4, "PBEsol": 104.0, "LDA": 81.9}, {"member": "La", "note": "As the cell repeats, its added La atoms form endless rows of sites under 4 Å apart. Its own record lists a doubt.", "r²SCAN+rVV10": 128.0, "PBEsol": 139.0, "LDA": 117.0}, {"member": "Nd", "note": "As the cell repeats, its added Nd atoms form endless rows of sites under 4 Å apart. Its own record lists a doubt.", "r²SCAN+rVV10": 129.0, "PBEsol": 137.0, "LDA": 118.0}, {"member": "Y", "note": "As the cell repeats, its added Y atoms form endless rows of sites under 4 Å apart. Its own record lists a doubt.", "r²SCAN+rVV10": 115.0, "PBEsol": 124.0, "LDA": 92.4}], "agreement": {"margin": 3.6, "all methods": {"on_each_member's_sign": {"agree": 5, "disagree": 0}, "on_each_pair's_order": {"agree": 8, "disagree": 0, "too_close_to_tell": 2}}, "PBEsol against r²SCAN+rVV10": {"on_each_member's_sign": {"agree": 5, "disagree": 0}, "on_each_pair's_order": {"agree": 9, "disagree": 0, "too_close_to_tell": 1}, "mean_difference": 9.12, "mean_absolute_difference_as_percent_of_the_mean_size": 7.4, "mean_absolute_difference_in_changes_between_members_as_percent_of_their_mean_size": 11.2}, "LDA against r²SCAN+rVV10": {"on_each_member's_sign": {"agree": 5, "disagree": 0}, "on_each_pair's_order": {"agree": 8, "disagree": 0, "too_close_to_tell": 2}, "mean_difference": -16.4, "mean_absolute_difference_as_percent_of_the_mean_size": 13.4, "mean_absolute_difference_in_changes_between_members_as_percent_of_their_mean_size": 32.5}}}, {"quantity": "the gap, in eV", "methods_and_checks": ["DFT in VASP at 0 K, in small ordered cells, from structures that the learned potential PET-MAD proposed. Each functional has its own relaxations, but for the hybrids and any G₀W₀, which are on the r²SCAN+rVV10 structures. Of the checks against measurements that bear on such cells, HSE06 passed 1 and missed none, as the members' records say. A doped cell is one arrangement in one shape of cell, either of which can decide the sign of a change."], "members": [{"member": "Bi", "note": "As the cell repeats, its added Bi atoms form endless rows of sites under 4 Å apart. Its own record lists a doubt.", "r²SCAN+rVV10": 2.33, "PBEsol": 1.98, "LDA": 1.9, "HSE06": 3.33, "dielectric-dependent hybrid": 3.25}, {"member": "Gd", "note": "As the cell repeats, its added Gd atoms form endless rows of sites under 4 Å apart. Its own record lists a doubt.", "r²SCAN+rVV10": 2.93, "PBEsol": 2.54, "LDA": 2.51, "HSE06": 4.09, "dielectric-dependent hybrid": 4.03}, {"member": "La", "note": "As the cell repeats, its added La atoms form endless rows of sites under 4 Å apart. Its own record lists a doubt.", "r²SCAN+rVV10": 2.9, "PBEsol": 2.49, "LDA": 2.45, "HSE06": 4.06, "dielectric-dependent hybrid": 4.02}, {"member": "Nd", "note": "As the cell repeats, its added Nd atoms form endless rows of sites under 4 Å apart. Its own record lists a doubt.", "r²SCAN+rVV10": 2.87, "PBEsol": 2.47, "LDA": 2.43, "HSE06": 4.03, "dielectric-dependent hybrid": 4.0}, {"member": "Y", "note": "As the cell repeats, its added Y atoms form endless rows of sites under 4 Å apart. Its own record lists a doubt.", "r²SCAN+rVV10": 2.98, "PBEsol": 2.59, "LDA": 2.58, "HSE06": 4.14, "dielectric-dependent hybrid": 4.1}], "agreement": {"margin": 0.02, "all methods": {"on_each_member's_sign": {"agree": 5, "disagree": 0}, "on_each_pair's_order": {"agree": 8, "disagree": 0, "too_close_to_tell": 2}}, "PBEsol against r²SCAN+rVV10": {"on_each_member's_sign": {"agree": 5, "disagree": 0}, "on_each_pair's_order": {"agree": 9, "disagree": 0, "too_close_to_tell": 1}, "mean_difference": -0.388, "mean_absolute_difference_as_percent_of_the_mean_size": 13.8, "mean_absolute_difference_in_changes_between_members_as_percent_of_their_mean_size": 9.6}, "LDA against r²SCAN+rVV10": {"on_each_member's_sign": {"agree": 5, "disagree": 0}, "on_each_pair's_order": {"agree": 9, "disagree": 0, "too_close_to_tell": 1}, "mean_difference": -0.428, "mean_absolute_difference_as_percent_of_the_mean_size": 15.3, "mean_absolute_difference_in_changes_between_members_as_percent_of_their_mean_size": 8.8}, "HSE06 against r²SCAN+rVV10": {"on_each_member's_sign": {"agree": 5, "disagree": 0}, "on_each_pair's_order": {"agree": 10, "disagree": 0}, "mean_difference": 1.13, "mean_absolute_difference_as_percent_of_the_mean_size": 40.3, "mean_absolute_difference_in_changes_between_members_as_percent_of_their_mean_size": 23.5}, "dielectric-dependent hybrid against r²SCAN+rVV10": {"on_each_member's_sign": {"agree": 5, "disagree": 0}, "on_each_pair's_order": {"agree": 8, "disagree": 0, "too_close_to_tell": 2}, "mean_difference": 1.08, "mean_absolute_difference_as_percent_of_the_mean_size": 38.5, "mean_absolute_difference_in_changes_between_members_as_percent_of_their_mean_size": 32.4}}}]}